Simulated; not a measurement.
{"formula": "LiTbO2", "space_group": "Pnma", "property": "orbital make-up of the electronic states", "method": {"name": "r²SCAN, with Löwdin's projections of the states", "program": "our DFT code", "known_error": "In our tests on 61 crystals, our DFT code and VASP agreed within 0.05 eV on a centre and 1 point on a share nine times in ten, but another choice of orbitals often changes a share by 10 to 60% of itself, and typically moves a centre by 0.1 eV, or by 0.3 for an early metal's d and 0.7 for a metal's p."}, "notes": ["Our DFT code projects the states on free atoms' orbitals, made orthogonal by Löwdin's method, and our own script averages over energy, so counts and shares are approximate.", "A shell's centre is the mean energy of the middle 80% of its filled states, over all its element's atoms, and its marks are the means around their 10% and 90% points. Its count includes its share of the bonds, so a formally empty shell has one too.", "What a shell has below the lowest energy that is counted, as in the 2s bands of N, O and F, is left out, so its count can be short.", "Energies are from the valence-band top, and states are counted down to −12 eV. A shell may have gaps between its marks, so its centre is a mean and needn't be a level. Weight in a distant band can pull a mark far out, and the centre too.", "The shares of the highest filled and the lowest empty state are means over any states that are degenerate with them. Those within 0.3 eV can differ, since a flatter band nearby can outweigh that state.", "The rest of the states lies in shells that aren't named, such as most elements' outer s, or in no orbital, as between the atoms. Most metals' empty p shells aren't projected on, so their neighbours' counts and shares take in part of that weight.", "The d shell of Tb is wide enough to take in part of the neighbours' states, so its weight in the filled states can be too high.", "The remaining notes are on the crystal's structure and ground state.", "Tb is calculated as trivalent, with its 4f electrons held in the core, so their moment and levels are left out. Its PAW file is pslibrary's, regenerated with an added f projector that was set by agreement with VASP.", "Tb's filled 4f level can really lie above the anions' bands, and narrow the gap greatly.", "The gap in r²SCAN is usually too narrow, unless a real 4f level lies inside it."], "caution": "The crystal's structure or ground state is in some doubt; see the notes after the results.", "structure": {"cell": {"a": 11.23, "b": 3.39, "c": 5.283}, "sites": [["Li", "4c", 0.0657, 0.25, 0.0961], ["Tb", "4c", 0.3596, 0.25, 0.0453], ["O", "4c", 0.0268, 0.25, 0.743], ["O", "4c", 0.2036, 0.25, 0.3029]], "relaxed_in": "r²SCAN", "starting_structure": "a calculated one from the Materials Project"}, "values": {"filled_shells": {"Tb 5d": {"electrons_per_atom": 1.3, "centre_eV": -1.84, "lower_mark_eV": -2.6, "upper_mark_eV": -0.8}, "O 2p": {"electrons_per_atom": 5.0, "centre_eV": -1.2, "lower_mark_eV": -2.4, "upper_mark_eV": -0.2}}, "shares_within_0.3_eV_of_the_valence_band_top_percent": {"O 2p": 95, "Tb 5d": 2, "the rest": 3}, "shares_within_0.3_eV_of_the_conduction_band_bottom_percent": {"Tb 5d": 65, "O 2p": 10, "the rest": 24}, "shares_of_the_highest_filled_state_percent": {"O 2p": 97, "the rest": 3}, "shares_of_the_lowest_empty_state_percent": {"Tb 5d": 70, "O 2p": 7, "the rest": 24}}, "ground_state": {"method": "r²SCAN", "program": "our DFT code", "energy_above_hull_meV_per_atom": 0, "magnetic_order_without_4f_moments": "none"}, "notes_on_the_results": {"notes": ["The remaining notes are on the crystal's structure and ground state.", "Only estimates put some other structures of this formula higher, so one may still be lower. They rest on stored DFT results in VASP's r²SCAN, shifted by a fit to the scale of our DFT code's r²SCAN. Only the shift depends on structures that a learned potential relaxed."]}, "run_times": {"this_property": ["Our DFT code, r²SCAN single point with density of states (16 atoms, 120 k-points, 880-point k-mesh for the density of states): 19 s on 16 vCPUs (AMD EPYC)."]}}